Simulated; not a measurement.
{"material": "amorphous Ge₁₇Se₅₀Te₃₃", "nominal_atomic_percent": {"Ge": 17.0, "Se": 50.0, "Te": 33.0}, "how_its_cells_were_made": "A learned potential (a NEP) cooled 6 melts of about 100 atoms (starting temperature 1200 K) at 0.7 K/ps, under 0.3 GPa, and another, PET-MAD, annealed them. VASP, in r²SCAN+rVV10 without spin, then relaxed each glass's atoms and volume at 0 K. The melts were cooled under a load, which was chosen to bring six trial glasses near their measured densities. So fast a quench leaves more disorder than a real glass has, and the composition may really crystallise or unmix.", "cell": "Number 4 of 6. One cell's values scatter about the glass's.", "atoms_in_the_cell": {"Ge": 17, "Se": 50, "Te": 33}, "structure": {"method": "A learned potential's quench, last relaxed in r²SCAN+rVV10 by our DFT code.", "cubic_cell_side_angstrom": 14.757, "positions_angstrom": {"Ge": [[12.77, 12.8, 5.99], [3.94, 3.36, 8.04], [7.75, 14.62, 13.98], [2.87, 9.1, 0.42], [8.7, 1.96, 11.97], [9.95, 9.93, 10.51], [6.31, 13.37, 5.7], [11.24, 3.71, 13.99], [14.31, 4.97, 9.26], [7.81, 8.41, 8.11], [0.28, 9.14, 13.49], [12.57, 11.6, 12.76], [2.16, 10.58, 3.72], [2.88, 12.05, 6.41], [11.32, 13.18, 3.33], [5.59, 6.73, 0.19], [11.75, 1.34, 5.58]], "Se": [[0.01, 1.67, 0.48], [8.73, 1.74, 9.61], [10.89, 12.52, 1.12], [12.05, 14.57, 7.42], [1.11, 7.49, 0.33], [10.73, 3.98, 8.52], [1.66, 10.94, 14.28], [14.37, 11.8, 11.2], [9.95, 7.97, 11.93], [10.95, 11.58, 5.08], [4.46, 2.79, 10.3], [3.96, 9.76, 2.4], [10.19, 0.44, 3.98], [12.68, 9.41, 13.7], [14.07, 2.91, 8.1], [4.38, 12.13, 10.83], [4.93, 6.39, 2.44], [9.95, 0.37, 13.21], [14.75, 10.32, 2.74], [7.58, 0.48, 1.53], [1.51, 0.94, 2.22], [2.7, 5.38, 7.89], [7.79, 10.34, 9.52], [6.61, 11.31, 4.59], [14.18, 11.33, 7.18], [12.39, 5.82, 14.12], [1.07, 7.83, 11.67], [4.96, 12.51, 7.5], [2.67, 1.39, 7.55], [1.72, 5.12, 10.13], [2.99, 1.46, 13.45], [13.98, 1.57, 4.69], [6.22, 3.22, 7.29], [11.52, 9.64, 8.78], [6.49, 1.34, 12.63], [13.09, 2.61, 12.92], [9.4, 4.16, 12.54], [10.74, 2.92, 1.42], [7.92, 7.01, 14.76], [2.6, 9.71, 5.89], [3.65, 5.46, 5.23], [10.42, 11.94, 11.74], [7.68, 6.37, 9.29], [13.63, 13.58, 3.87], [2.6, 12.91, 4.21], [4.72, 8.61, 13.78], [6.29, 8.17, 6.27], [13.64, 6.72, 7.71], [7.27, 12.34, 13.5], [12.68, 5.32, 10.92]], "Te": [[2.45, 3.55, 4.14], [7.86, 14.05, 9.54], [4.8, 4.52, 13.83], [9.73, 9.15, 2.93], [10.11, 6.44, 3.08], [4.83, 3.79, 1.84], [13.63, 8.78, 4.42], [4.28, 9.65, 10.04], [12.59, 6.77, 1.76], [8.18, 2.98, 1.36], [0.15, 5.0, 2.78], [4.9, 0.47, 4.43], [7.53, 7.2, 11.72], [8.54, 14.08, 6.87], [1.15, 12.96, 8.08], [0.85, 13.7, 12.4], [8.01, 6.41, 5.5], [13.05, 13.45, 14.55], [4.74, 12.42, 13.33], [0.37, 0.92, 10.48], [7.71, 9.5, 1.06], [6.46, 2.72, 4.81], [1.64, 9.2, 9.62], [11.37, 6.57, 8.98], [1.03, 7.04, 4.54], [3.84, 0.71, 1.02], [10.24, 3.47, 6.11], [7.99, 12.12, 2.6], [1.6, 3.45, 14.22], [12.45, 1.04, 10.97], [10.04, 8.21, 6.69], [14.46, 3.92, 5.72], [4.55, 0.43, 9.11]]}}, "density": {"method": "The volume that VASP's r²SCAN+rVV10 gave after the learned potential's quench.", "known_error": "It was about 4% under the measured density in 32 chalcogenide glasses and films.", "g_per_cm3": 4.85}, "thermal_conductivity": {"method": "Calculated by the harmonic theory of Allen and Feldman, in r²SCAN+rVV10 without spin, by our plane-wave PAW DFT code. That relaxed the cell's atoms again at its volume, to 0.003 eV/Å, and found its force constants by perturbation theory, at 300 eV and Γ. They were interpolated to 4×4×4 wavevectors, with the long-ranged forces of the Born charges. A mode's diffusivity sums its couplings to the others by the heat flux, and we gave that sum's delta function a Gaussian's standard deviation of 0.33 meV, which is four spacings of the lower half of the modes. The modes have Bose–Einstein statistics, and the structure is frozen at every temperature. Anharmonicity, the long free paths of sound waves, any electrons' heat and a film's interfaces are left out.", "known_error": "It usually reads low, and it failed its check on changes. For about 35 chalcogenide glasses and films at room temperature, it gave a median of about 0.75 of the measured value, and 0.6 to 1.15 for eight in ten. Most bulk selenides read about 0.7, as did Ge₂Sb₂Te₅, the best-measured film, while one laboratory's films and two Te-rich glasses mostly read high. It followed the changes among bulk Ge–Ga–Se glasses, but among like tellurides it did worse than assuming none. Other temperatures are unchecked, and many such glasses soften or crystallise below 600 K.", "cautions": ["Some of these results are doubtful; see the notes after them."], "at_300_k_w_per_m_k": 0.122, "along_x_y_and_z_at_300_k_w_per_m_k": [0.118, 0.12, 0.13], "by_temperature_w_per_m_k": {"100 K": 0.115, "150 K": 0.119, "200 K": 0.121, "250 K": 0.122, "300 K": 0.122, "400 K": 0.123, "500 K": 0.123, "600 K": 0.123}, "notes_on_the_results": {"cautions": ["In this cell, some interpolated modes away from Γ are imaginary, and are left out."]}}, "dielectric_response": {"method": "Perturbation theory in r²SCAN+rVV10 by our DFT code, on one shifted k-point, with the ions' part from the harmonic modes at Γ. One soft mode can dominate that part in a cell.", "known_error": "These weren't checked against measurements, and defect levels in a quenched cell's gap can inflate them. In 99 chalcogenide cells the electronic constant was a median 6% above that of a method in VASP, and the static one 9%. In this cell, the program warned that the k-points may be too few for this response.", "electronic_dielectric_constant": 10.9, "static_dielectric_constant": 18.3, "mean_born_charges_e": {"Ge": 2.57, "Se": -1.23, "Te": 0.54}}, "run_times": ["r²SCAN+rVV10 relaxation, perturbation theory with a field and Allen–Feldman sums in our DFT code (100 atoms): 1,089 s on 16 vCPUs (AMD EPYC)."]}